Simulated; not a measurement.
{"series": "Core levels after a step on AlN(10-10), with one NH₂ on each top Al and one H on each top N: AlL₃ binds at N–H and loses L as HL", "what_changes": "the ligand L", "about": "These values are gathered from the members' own records, and the series may have further members that aren't given here. A pair of members is compared in the methods that have both. The methods disagree on it if two put it in opposite orders, each by more than any stated margin, and it's otherwise too close to tell if one is within that margin. Signs are counted likewise. A percentage is null where the mean size is within the margin. Agreement between methods doesn't show that they're right.", "quantities": [{"quantity": "Al 2p3/2 binding energy from the clean face's vacuum level, in eV", "methods_and_checks": ["Plane-wave PAW DFT in VASP 6.6.1, as the difference of total energies with and without a core hole, corrected on a surface for the hole's periodic images. Each functional takes the same structure, which r²SCAN+rVV10 in our DFT code relaxed, mostly from a learned potential's proposal. Each element's binding energies are tied to one measured line, so the functionals' agreement on their size shows little, and it's their changes between members that test them. The runs have a frozen core, and on our test molecules r²SCAN's 2p shifts of Al, Si, P and S were on average 6 to 7% larger than all-electron PySCF's, by up to 0.6 eV, and some metals' were off by as large a share or more. A small shift whose initial- and final-state parts nearly cancel can be off by a larger one. A member with unlike atoms of an element gives the sort that its note names. Unless the quantity names an element, that atom can be of another element from one member to the next, as the one that binds comes first. Outside metals each face has its own zero, its vacuum level, so a change of binding energy between faces includes that of their potentials, and spectra wouldn't show it as it stands. Members can differ in their site and coverage, and their own records have the known errors."], "members": [{"member": "Br (monomer)", "note": "2p3/2 of Al in AlBr2, bonded to 2 Br, and to 3 N of the surface; its sort is unchecked against measurements", "r²SCAN": 78.66, "HSE06": 78.61, "PBEsol": 78.38}, {"member": "Cl (monomer)", "note": "2p3/2 of Al in AlCl2, bonded to 2 Cl, and to 2 N of the surface; its own record has a doubt; its sort is unchecked against measurements", "r²SCAN": 78.87, "HSE06": 78.82, "PBEsol": 78.59}, {"member": "Et (monomer)", "note": "2p3/2 of Al in C4H10Al, bonded to 2 C, and to 2 N of the surface; its sort is unchecked against measurements", "r²SCAN": 77.08, "HSE06": 77.02, "PBEsol": 76.92}, {"member": "Me (monomer)", "note": "2p3/2 of Al in C2H6Al, bonded to 2 C, and to 2 N of the surface; its own record has a doubt; its sort is unchecked against measurements", "r²SCAN": 77.2, "HSE06": 77.13, "PBEsol": 77.03}], "agreement": {"margin": 0.1, "all methods": {"on_each_member's_sign": {"agree": 4, "disagree": 0}, "on_each_pair's_order": {"agree": 6, "disagree": 0}}, "HSE06 against r²SCAN": {"on_each_member's_sign": {"agree": 4, "disagree": 0}, "on_each_pair's_order": {"agree": 6, "disagree": 0}, "mean_difference": -0.0575, "mean_absolute_difference_as_percent_of_the_mean_size": 0.1, "mean_absolute_difference_in_changes_between_members_as_percent_of_their_mean_size": 1.0}, "PBEsol against r²SCAN": {"on_each_member's_sign": {"agree": 4, "disagree": 0}, "on_each_pair's_order": {"agree": 6, "disagree": 0}, "mean_difference": -0.223, "mean_absolute_difference_as_percent_of_the_mean_size": 0.3, "mean_absolute_difference_in_changes_between_members_as_percent_of_their_mean_size": 6.9}}}, {"quantity": "shift from the substrate's own line, of a surface atom that the species has changed, in eV", "methods_and_checks": ["Plane-wave PAW DFT in VASP 6.6.1, as the difference of total energies with and without a core hole, corrected on a surface for the hole's periodic images. Each functional takes the same structure, which r²SCAN+rVV10 in our DFT code relaxed, mostly from a learned potential's proposal. Each element's binding energies are tied to one measured line, so the functionals' agreement on their size shows little, and it's their changes between members that test them. The runs have a frozen core, and on our test molecules r²SCAN's 2p shifts of Al, Si, P and S were on average 6 to 7% larger than all-electron PySCF's, by up to 0.6 eV, and some metals' were off by as large a share or more. A small shift whose initial- and final-state parts nearly cancel can be off by a larger one. A member with unlike atoms of an element gives the sort that its note names. Unless the quantity names an element, that atom can be of another element from one member to the next, as the one that binds comes first. Outside metals each face has its own zero, its vacuum level, so a change of binding energy between faces includes that of their potentials, and spectra wouldn't show it as it stands. Members can differ in their site and coverage, and their own records have the known errors."], "members": [{"member": "Br (monomer)", "note": "1s of surface N bonded to 3 Al, and to Al of the species; its sort is unchecked against measurements", "r²SCAN": -0.11, "HSE06": -0.11, "PBEsol": -0.09}, {"member": "Cl (monomer)", "note": "1s of surface N bonded to 3 Al, and to Al of the species; its own record has a doubt; its sort is unchecked against measurements", "r²SCAN": 0.34, "HSE06": 0.34, "PBEsol": 0.33}, {"member": "Et (monomer)", "note": "1s of surface N bonded to 2 H and Al, and to Al of the species; its sort is unchecked against measurements", "r²SCAN": 1.73, "HSE06": 1.69, "PBEsol": 1.57}, {"member": "Me (monomer)", "note": "1s of surface N bonded to 3 Al, and to Al of the species; its own record has a doubt; its sort is unchecked against measurements", "r²SCAN": 0.04, "HSE06": 0.04, "PBEsol": 0.04}], "agreement": {"margin": 0.1, "all methods": {"on_each_member's_sign": {"agree": 2, "disagree": 0, "too_close_to_tell": 2}, "on_each_pair's_order": {"agree": 6, "disagree": 0}}, "HSE06 against r²SCAN": {"on_each_member's_sign": {"agree": 3, "disagree": 0, "too_close_to_tell": 1}, "on_each_pair's_order": {"agree": 6, "disagree": 0}, "mean_difference": -0.01, "mean_absolute_difference_as_percent_of_the_mean_size": 1.8, "mean_absolute_difference_in_changes_between_members_as_percent_of_their_mean_size": 2.1}, "PBEsol against r²SCAN": {"on_each_member's_sign": {"agree": 2, "disagree": 0, "too_close_to_tell": 2}, "on_each_pair's_order": {"agree": 6, "disagree": 0}, "mean_difference": -0.0375, "mean_absolute_difference_as_percent_of_the_mean_size": 8.6, "mean_absolute_difference_in_changes_between_members_as_percent_of_their_mean_size": 9.5}}}, {"quantity": "C 1s binding energy from the clean face's vacuum level, in eV", "methods_and_checks": ["Plane-wave PAW DFT in VASP 6.6.1, as the difference of total energies with and without a core hole, corrected on a surface for the hole's periodic images. Each functional takes the same structure, which r²SCAN+rVV10 in our DFT code relaxed, mostly from a learned potential's proposal. Each element's binding energies are tied to one measured line, so the functionals' agreement on their size shows little, and it's their changes between members that test them. The runs have a frozen core, and on our test molecules r²SCAN's 2p shifts of Al, Si, P and S were on average 6 to 7% larger than all-electron PySCF's, by up to 0.6 eV, and some metals' were off by as large a share or more. A small shift whose initial- and final-state parts nearly cancel can be off by a larger one. A member with unlike atoms of an element gives the sort that its note names. Unless the quantity names an element, that atom can be of another element from one member to the next, as the one that binds comes first. Outside metals each face has its own zero, its vacuum level, so a change of binding energy between faces includes that of their potentials, and spectra wouldn't show it as it stands. Members can differ in their site and coverage, and their own records have the known errors."], "members": [{"member": "Et (monomer)", "note": "1s of C in C4H10Al, bonded to 2 H, C and Al; its sort is unchecked against measurements", "r²SCAN": 287.74, "HSE06": 287.79, "PBEsol": 287.82}, {"member": "Me (monomer)", "note": "1s of C in C2H6Al, bonded to 3 H and Al; its own record has a doubt; its sort is unchecked against measurements", "r²SCAN": 287.75, "HSE06": 287.78, "PBEsol": 287.78}], "agreement": {"margin": 0.1, "all methods": {"on_each_member's_sign": {"agree": 2, "disagree": 0}, "on_each_pair's_order": {"agree": 0, "disagree": 0, "too_close_to_tell": 1}}, "HSE06 against r²SCAN": {"on_each_member's_sign": {"agree": 2, "disagree": 0}, "on_each_pair's_order": {"agree": 0, "disagree": 0, "too_close_to_tell": 1}, "mean_difference": 0.04, "mean_absolute_difference_as_percent_of_the_mean_size": 0.0, "mean_absolute_difference_in_changes_between_members_as_percent_of_their_mean_size": null}, "PBEsol against r²SCAN": {"on_each_member's_sign": {"agree": 2, "disagree": 0}, "on_each_pair's_order": {"agree": 0, "disagree": 0, "too_close_to_tell": 1}, "mean_difference": 0.055, "mean_absolute_difference_as_percent_of_the_mean_size": 0.0, "mean_absolute_difference_in_changes_between_members_as_percent_of_their_mean_size": null}}}]}